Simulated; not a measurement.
{"formula": "Sc2Mg2CuAgAu2", "space_group": "P-4m2", "property": "orbital make-up of the electronic states", "method": {"name": "r²SCAN, with Löwdin's projections of the states", "program": "our DFT code", "known_error": "In our tests on 61 crystals, our DFT code and VASP agreed within 0.05 eV on a centre and 1 point on a share nine times in ten, but another choice of orbitals often changes a share by 10 to 60% of itself, and typically moves a centre by 0.1 eV, or by 0.3 for an early metal's d and 0.7 for a metal's p."}, "notes": ["Our DFT code projects the states on free atoms' orbitals, made orthogonal by Löwdin's method, and our own script averages over energy, so counts and shares are approximate.", "A shell's centre is the mean energy of the middle 80% of its filled states, over all its element's atoms, and its marks are the means around their 10% and 90% points. Its count includes its share of the bonds, so a formally empty shell has one too.", "Energies are from the Fermi level, and states are counted down to −12 eV, or −17 for Sc 3d. A shell may have gaps between its marks, so its centre is a mean and needn't be a level. Weight in a distant band can pull a mark far out, and the centre too.", "Densities of states are of both spins, and are converged to about 5%, except beside narrow peaks and in dips. Those at the Fermi level are averaged over about 0.1 eV, so beside a steep edge they take in its tail.", "The rest of the states lies in shells that aren't named, such as most elements' outer s, or in no orbital, as between the atoms. Most metals' empty p shells aren't projected on, so their neighbours' counts and shares take in part of that weight.", "The d shell of Sc is wide enough to take in part of the neighbours' states, so its weight in the filled states and at the Fermi level can be too high.", "These states are calculated without spin–orbit coupling, which would split Au 5d."], "values": {"filled_shells": {"Sc 3d": {"electrons_per_atom": 2.1, "centre_eV": -2.08, "lower_mark_eV": -5.6, "upper_mark_eV": -0.2}, "Cu 3d": {"electrons_per_atom": 9.8, "centre_eV": -3.01, "lower_mark_eV": -3.5, "upper_mark_eV": -2.5}, "Ag 4d": {"electrons_per_atom": 9.8, "centre_eV": -5.41, "lower_mark_eV": -6.1, "upper_mark_eV": -4.4}, "Au 5d": {"electrons_per_atom": 9.7, "centre_eV": -5.19, "lower_mark_eV": -5.9, "upper_mark_eV": -4.3}}, "states_at_the_fermi_level_per_eV_per_atom": 0.52, "mean_states_per_eV_per_atom_in_ranges_from_the_fermi_level": {"−1.5 to 0 eV": 0.44, "−0.3 to 0 eV": 0.54, "0 to 0.3 eV": 0.55, "0 to 1.5 eV": 0.43}, "shares_at_the_fermi_level_percent": {"Sc 3d": 54, "Au 5d": 3, "Cu 3d": 3, "Ag 4d": 1, "the rest": 39}, "states_at_the_fermi_level_per_eV_per_atom_of_its_element": {"Sc 3d": 1.12, "Cu 3d": 0.11, "Ag 4d": 0.053, "Au 5d": 0.072}}, "structure": {"cell": {"a": 4.65, "c": 6.613}, "sites": [["Sc", "2g", 0, 0.5, 0.2407], ["Mg", "2g", 0, 0.5, 0.7545], ["Cu", "1a", 0, 0, 0], ["Ag", "1c", 0.5, 0.5, 0.5], ["Au", "1b", 0.5, 0.5, 0], ["Au", "1d", 0, 0, 0.5]], "relaxed_in": "r²SCAN", "starting_structure": "a calculated one from the Open Quantum Materials Database"}, "ground_state": {"method": "r²SCAN", "program": "our DFT code", "energy_above_hull_meV_per_atom": 16, "magnetic_order": "none"}, "notes_on_the_results": {"notes": ["Within 1.5 eV of the Fermi level the density of states, per eV and atom and averaged over about 0.1 eV, is highest (0.59) at +0.30 eV. It stays above half of that from −1.43 to +0.68 eV. Within 1.5 eV of the Fermi level it is lowest (0.25) at +0.80 eV."]}, "run_times": {"this_property": ["Our DFT code, r²SCAN single point with density of states (8 atoms, 384 k-points, 1,960-point k-mesh for the density of states): 27 s on 16 vCPUs (AMD EPYC)."]}}